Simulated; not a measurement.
{"formula": "AgBSe2", "space_group": "I-42d", "property": "vacancy", "of": {"defect": "B vacancy", "charge": 0}, "method": {"name": "r²SCAN supercell, relaxed in a fixed cell", "program": "dft", "known_error": "In 25 pure metals the vacancy's energy was 0.3 eV from the measured one on average and up to 1.1 eV off, and five vacancies other than O's in compounds with a gap were 0.2 to 1.1 eV too low; no alloy or metallic compound was checked, and of magnetic compounds only two oxides, whose O vacancies were 0.3 and 0.9 eV too high."}, "notes": ["Only the neutral defect was calculated, though in a crystal with a gap a charged one may cost less.", "The remaining notes are on the crystal's structure and ground state.", "r²SCAN puts Cu's and Ag's filled d levels too high, so such a compound's gap is typically 0.6 to 1.1 eV too narrow, and can close."], "values": {"formation_energy_with_its_atom_put_in_its_element_eV": null, "element_as": null, "change_of_net_moment_muB": null}, "structure": {"cell": {"a": 5.79, "c": 9.119}, "sites": [["Ag", "4a", 0, 0, 0], ["B", "4b", 0, 0, 0.5], ["Se", "8d", 0.3302, 0.25, 0.125]], "relaxed_in": "r²SCAN", "starting_structure": "a calculated one from the Alexandria database"}, "ground_state": {"method": "r²SCAN", "program": "dft", "energy_above_hull_meV_per_atom": 54, "magnetic_order": "none"}, "notes_on_the_results": {"notes": ["Its energy isn't settled. Of the 37 atoms over 5.1 Å away, it moves 2 by more than the 0.5 Å that is allowed. The largest such move is Se's 0.64 Å, so the supercell may be too small for it, or the crystal unstable. In a supercell of 64 atoms that repeats every 11.6 Å, the calculation gave 1.45 eV for the vacancy, against α-rhombohedral B (space group R-3m). The cell's net moment changed by 0.90 μB. A lone vacancy's energy in this crystal may be very different, so nothing here counts as a value. A learned potential (PET-OMat) gave DFT its first guess. Three further starting structures for DFT had a new bond between two of the vacancy's anions, or one anion moved into the empty site. One of the first kind gave the lowest form."]}, "run_times": {"this_property": ["The learned potential PET-OMat, relaxations of a supercell with a vacancy (63 atoms, 1 defect position): 51 s on 16 vCPUs (AMD EPYC).", "r²SCAN relaxation in a fixed cell, 7 runs (9 k-points): from 32 s (63 atoms, 6 steps) to 2.9 min (63 atoms, 20 steps) on 16 vCPUs (AMD EPYC), summing to 12 min.", "r²SCAN single point, 11 runs (63 atoms): from 19 s (9 k-points) to 1.7 min (16 k-points, spin-polarised) on 16 vCPUs (AMD EPYC), summing to 11 min.", "r²SCAN single point, 2 runs (8 atoms): 5 s (72 k-points) and 6 s (128 k-points) on 4 vCPUs (AMD EPYC).", "Together these used 6.1 vCPU-hours.", "Its runs, timed or not, include those on the perfect crystal, but not any shared ones behind its element's energy."]}}